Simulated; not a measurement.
{"formula": "Li2Mn3RhO8", "space_group": "C2/m", "property": "effective masses", "method": {"name": "r²SCAN+U without spin–orbit coupling or phonons, as the bare bands' conductivity masses, averaged over each edge's carriers at 300 K", "program": "The DFT code and BoltzTraP2 26.3.1", "known_error": "We have no test on magnets, whose masses depend strongly on the functional and the U."}, "notes": ["A carrier's mass is the harmonic mean over directions.", "The distance to the next band is the least at one k-point, among the states within 0.1 eV of the edge.", "A density-of-states mass is that of one band with both spins which would hold as many carriers.", "The moments are held in their order, which a real crystal may have lost at 300 K. Another order, even of nearly the same energy, can halve or double a heavy mass.", "These masses can depend strongly on the U, and with the same U two codes differed by a quarter in one of our tests. Real carriers in such a crystal may hop as small polarons, which are left out.", "Coordinates of k are in the reciprocal axes of the conventional cell.", "The remaining notes are on the crystal's structure and ground state.", "In our tests on oxides, the gap in r²SCAN with a U missed measured ones by 0.5 eV on average, and was about as often too wide as too narrow.", "r²SCAN+U can choose the wrong magnetic order, or give one to a crystal that really has none."], "caution": "Some of these results are doubtful; see the notes after them.", "structure": {"cell": {"a": 10.27, "b": 5.727, "c": 5.854, "beta": 123.98}, "sites": [["Li", "4i", 0.3852, 0, 0.1383], ["Mn", "2a", 0, 0, 0], ["Mn", "4f", 0.25, 0.25, 0.5], ["Rh", "2c", 0, 0, 0.5], ["O", "4i", 0.2395, 0, 0.7094], ["O", "4i", 0.2584, 0, 0.2934], ["O", "8j", 0.026, 0.2312, 0.2624]], "relaxed_in": "r²SCAN+U (U = 1.7 eV on Mn)", "starting_structure": "a guess, made by putting other elements into another crystal's structure, and relaxing or resizing it with learned potentials"}, "values": {"electron_mass_mₑ": 0.91, "electron_masses_by_direction_mₑ": {"at 3° from the normal to the bc plane": 0.77, "along b": 0.98, "at 3° from c": 1.0}, "electron_density_of_states_mass_mₑ": 0.56, "effective_density_of_conduction_states_at_300_K_per_cm3": 1.1e+19, "conduction_bottom_at": "zone-boundary point k = (1, 0, 0)", "distance_to_the_next_conduction_band_of_its_spin_eV": 0.27, "distance_to_the_conduction_bottom_of_the_other_spin_eV": 0.83, "hole_mass_mₑ": 2.5, "hole_masses_by_direction_mₑ": {"at 19° from the normal to the ab plane": 1.5, "at 19° from a": 2.6, "along b": 6.4}, "hole_density_of_states_mass_mₑ": 1.8, "effective_density_of_valence_states_at_300_K_per_cm3": 5.9e+19, "valence_top_at": "Γ", "distance_to_the_next_valence_band_of_its_spin_eV": 0.94, "distance_to_the_valence_top_of_the_other_spin_eV": 0.68}, "ground_state": {"method": "r²SCAN+U", "program": "dft", "energy_above_hull_meV_per_atom": 1, "magnetic_order": "ferromagnetic"}, "notes_on_the_results": {"notes": ["The gap of these bands, 0.41 eV, is well under HSE06's, 1.71, but HSE06 can overstate the gaps of such compounds, so either may be the nearer.", "The real crystal may be a metal, without these band edges.", "The remaining notes are on the crystal's structure and ground state.", "The gap depends on the magnetic order: on the k-points of the final runs in r²SCAN+U, an order with opposed spins at +2.0 meV per Mn has a gap about 0.4 eV wider than the given order's."]}, "run_times": {"this_property": ["r²SCAN+U single point with band energies, 5 runs (14 atoms, 320 k-points, spin-polarised): from 11 s (bands at 262 k-points) to 41 s (bands at 320 k-points) on 16 vCPUs, summing to 2.6 min.", "BoltzTraP2, band interpolation and Boltzmann transport (14 atoms, 3 bands, 611 irreducible k-points): 7 s on 4 vCPUs (AMD EPYC).", "Together these used 42 vCPU-minutes."]}}